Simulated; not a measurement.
{"formula": "Cs3PuS3", "space_group": "P-1", "property": "band gap", "method": {"name": "HSE06, without phonons or spin–orbit coupling", "program": "dft", "known_error": "We have no test on such magnets, and in our tests on four magnetic dioxides of actinides HSE06 missed the measured gap by 0.3 eV on average."}, "notes": ["Whether the gap is direct is judged in the zone of the magnetic cell, which is twice as large as the crystal's primitive cell and folds its bands.", "Spin–orbit coupling, which is left out, splits a partly filled f shell, and may change this gap markedly.", "The remaining notes are on the crystal's structure and ground state.", "A partly filled 5f shell has several states in r²SCAN, and a calculation can end in one that is up to 0.1 eV per atom above the lowest, with another gap and another ranking of the magnetic orders. An order of the 5f electrons can distort a crystal far more here than it really does: in our tests it strained a cubic one by 3.5%.", "r²SCAN puts the filled 5f levels of plutonium too high and the empty ones too low, so the real gap may be much wider than r²SCAN's.", "r²SCAN+rVV10 can choose the wrong magnetic order, or give one to a crystal that really has none."], "caution": "The crystal's structure or ground state is in some doubt; see the notes after the results.", "values": {"band_gap_eV": 2.56, "gap_type": "indirect, but nearly direct", "least_direct_gap_eV": 2.58, "band_gap_with_spin_orbit_eV": null}, "structure": {"cell": {"a": 8.484, "b": 8.5, "c": 8.668, "alpha": 95.54, "beta": 112.82, "gamma": 96.18}, "sites": [["Cs", "2i", 0.1343, 0.3636, 0.1188], ["Cs", "2i", 0.2388, 0.9956, 0.7409], ["Cs", "2i", 0.3187, 0.5033, 0.6737], ["Pu", "2i", 0.3228, 0.8615, 0.3124], ["S", "2i", 0.0485, 0.7212, 0.338], ["S", "2i", 0.3411, 0.7269, 0.0381], ["S", "2i", 0.4031, 0.1833, 0.4169]], "relaxed_in": "r²SCAN+rVV10", "starting_structure": "a calculated one from the Alexandria database"}, "ground_state": {"method": "r²SCAN+rVV10", "program": "dft", "energy_above_hull_meV_per_atom": 99, "band_gap_eV": 0.74, "band_gap_with_spin_orbit_eV": 0.62, "magnetic_order": "antiferromagnetic", "kind_of_order_is_decided_in_this_method": false}, "notes_on_the_results": {"notes": ["HSE06 with spin–orbit coupling isn't set up here for magnets. The change that the coupling makes in r²SCAN+rVV10 would leave a gap of 2.43 eV, but what it does to this partly filled shell there needn't hold in HSE06.", "The remaining notes are on the crystal's structure and ground state.", "The crystal's relaxation began in space group C2/m with 14 atoms in the primitive cell, and didn't keep that symmetry.", "The ground state's moments on plutonium are the spins alone, without the orbital moments that spin–orbit coupling brings. The real moments on plutonium, and their order, may be quite different, or they may vanish.", "The magnetic order is undecided, since the lowest states are too close to rank with confidence."]}, "run_times": {"this_property": ["HSE06 single point with band energies, 2 runs (28 atoms, 4 k-points, bands at 6 k-points, spin-polarised): 35 to 43 min each on 32 vCPUs (Intel Xeon).", "PBEsol+U single point, 2 runs (28 atoms, 4 k-points, spin-polarised): 30 s to 6.8 min each on 4 vCPUs (Intel Xeon).", "PBEsol+U search for the lowest filling of the orbitals (28 atoms, 4 k-points, spin-polarised, light settings): 11 min on 4 vCPUs (Intel Xeon).", "Together these used 43 vCPU-hours."]}}